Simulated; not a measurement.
{"formula": "MgZn2BeO4", "space_group": "I-42m", "property": "relaxed structure and formation energy", "method": {"name": "r²SCAN", "program": "dft", "known_error": "On oxides and halides in our tests, it missed measured formation enthalpies by 0.07 eV per atom and volumes by 1% on average. Its competing phases and elements may have used any of our builds. Put on one zero, their energies agreed within 0.13 meV per atom in nine of ten, but about one magnetic run in fifty ended in another state."}, "notes": ["A learned potential took the relaxation's first steps, and DFT finished it. No distortion of lower symmetry was looked for, except any that an order of spins or orbitals brings, so the crystal may be unstable against one.", "The hull is built from a list of measured and predicted phases of these elements, in the same method. Most of those were relaxed by a learned potential and then loosely by DFT, which in a few left the potential's cell as it was.", "The formation energy is relative to hcp Mg, hcp Zn, hcp Be and O₂ molecules.", "Our list of phases has no other structure of this formula, so none was compared.", "The gap in r²SCAN is typically 20 to 30% too narrow, by our tests."], "structure": {"cell": {"a": 4.387, "c": 8.591}, "sites": [["Mg", "2a", 0, 0, 0], ["Zn", "4d", 0, 0.5, 0.25], ["Be", "2b", 0, 0, 0.5], ["O", "8i", 0.2212, 0.2212, 0.3888]], "relaxed_in": "r²SCAN", "before_relaxation": {"source": "a calculated one from the Alexandria database", "space_group": "I-42m", "cell": {"a": 4.443, "c": 8.709}, "sites": [["Mg", "2a", 0, 0, 0], ["Zn", "4d", 0, 0.5, 0.25], ["Be", "2b", 0, 0, 0.5], ["O", "8i", 0.2206, 0.2206, 0.3897]]}}, "values": {"formation_energy_eV_per_atom": -2.229, "energy_above_hull_meV_per_atom": 76, "cohesive_energy_eV_per_atom": 4.71, "band_gap_eV": 2.77, "gap_is_direct": true, "least_direct_gap_eV": 2.77, "density_g_per_cm3": 4.58, "volume_Å3_per_atom": 10.33, "magnetic_order": "none", "dimensions_of_bonding": 3, "is_polar": false, "nearest_neighbours_Å": {"Be–O": 1.67, "Zn–O": 1.96, "Mg–O": 1.98}, "neighbours": {"Mg": "4 O at 1.98 Å [MgO₄ tetrahedron, angles 104 to 122°]", "Zn": "4 O at 1.96 Å [ZnO₄ tetrahedron, angles 105 to 112°]", "Be": "4 O at 1.67 Å [BeO₄ tetrahedron]", "O": "1 Be at 1.67 Å, 2 Zn at 1.96 Å and 1 Mg at 1.98 Å"}, "shortest_distances_of_other_pairs_Å": {"Mg–Zn": 3.07, "Zn–Be": 3.07, "Mg–Be": 3.1, "Zn–Zn": 3.1}, "lowest_mixture_of_other_formulas": [{"formula": "ZnO", "space_group": "P6_3mc", "share_of_atoms": 0.5, "formation_energy_eV_per_atom": -1.636, "structure_is_from": "the Materials Project"}, {"formula": "BeO", "space_group": "P6_3mc", "share_of_atoms": 0.25, "formation_energy_eV_per_atom": -2.978, "structure_is_from": "the Materials Project"}, {"formula": "MgO", "space_group": "Fm-3m", "share_of_atoms": 0.25, "formation_energy_eV_per_atom": -2.973, "structure_is_from": "the Materials Project"}], "energy_above_that_mixture_meV_per_atom": 76}, "notes_on_the_results": {"notes": ["Through its 4 O, Mg shares corners with 8 Zn and 4 Be. Through its 4 O, Zn shares corners with 4 Mg, 4 Zn (Zn–O–Zn 104°) and 4 Be. Through its 4 O, Be shares corners with 4 Mg and 8 Zn.", "No moments survive from a start with parallel spins.", "The band gap is direct, at Γ."]}, "run_times": {"relaxation_and_ground_state": ["The learned potential PET-MAD, first guess at the structure, which DFT may not use (8 atoms): 14 s on 4 vCPUs (AMD EPYC).", "r²SCAN single point, 2 runs (8 atoms): 7 s (128 k-points, spin-polarised) and 8 s (432 k-points) on 4 vCPUs (Intel Xeon 6975P-C).", "r²SCAN relaxation (8 atoms, 128 k-points, 5 steps): 6 s on 4 vCPUs (AMD EPYC 9R45).", "r²SCAN single point with band energies, 2 runs (8 atoms, 128 k-points): 4 s (bands at 3 k-points) and 8 s (bands at 70 k-points) on 4 vCPUs (Intel Xeon 6975P-C).", "Together these used 3.1 vCPU-minutes."]}}